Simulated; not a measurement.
{"formula": "WTe2Cl6", "space_group": "P2_1/c", "property": "magnetic ground state among collinear orders", "method": {"name": "r²SCAN+U+rVV10 (U = 3 eV on W)", "program": "dft", "known_error": "On oxides and halides with a U in our tests, it told rightly whether a magnet has a net moment or is an antiferromagnet in 158 of 184, missed measured ordered moments by 0.3 μB on average, and gave an order to 10 of 11 that really have none. Its competing phases and elements may have used any of our builds. Put on one zero, their energies agreed within 0.13 meV per atom in nine of ten, but about one magnetic run in fifty ended in another state."}, "notes": ["The moments are spins alone, and a site's is that within a sphere whose radius is about 0.4 of its atom's shortest bond. That holds only a third to three quarters of a 4d or 5d ion's spin.", "The values with spin–orbit coupling rest on a further run, with no atom moved and the spins started along c. All the others leave it out.", "The magnetic orders were compared without spin–orbit coupling, which is strong on W, and can change which is lowest.", "A U can give moments to a compound with one d electron that really has none, as it does the metal SrVO₃, and VO₂, whose ions really pair."], "caution": "Some of these results are doubtful; see the notes after them.", "structure": {"cell": {"a": 6.598, "b": 12.605, "c": 12.513, "beta": 93.05}, "sites": [["W", "4e", 0.1306, 0.1327, 0.331], ["Te", "4e", 0.3394, 0.0491, 0.8799], ["Te", "4e", 0.355, 0.6325, 0.4954], ["Cl", "4e", 0.0467, 0.7154, 0.7238], ["Cl", "4e", 0.0895, 0.0743, 0.1489], ["Cl", "4e", 0.1688, 0.5483, 0.1327], ["Cl", "4e", 0.1675, 0.1935, 0.5056], ["Cl", "4e", 0.323, 0.5147, 0.8678], ["Cl", "4e", 0.4334, 0.2268, 0.2868]], "relaxed_in": "r²SCAN+U+rVV10 (U = 3 eV on W)", "starting_structure": "a calculated one from the Materials Project"}, "values": {"magnetic_order": "antiferromagnetic", "kind_of_order_is_decided_in_this_method": true, "net_moment_μB_per_formula_unit": 0.0, "site_moments_μB": {"W": [0.62, -0.62]}, "with_spin_orbit": {"sizes_of_spin_moments_μB": {"W": 0.6}}, "without_it_on_the_same_k_points": {"sizes_of_spin_moments_μB": {"W": 0.62}}, "list_of_orders": [{"order": "the ground state's order (spins opposed in none of the W–W pairs at 5.73 Å, all at 6.60 Å and all at 6.81 Å)", "energy_meV_per_magnetic_atom": -1.4}, {"order": "spins opposed in none of the W–W pairs at 5.73 Å, all at 6.60 Å and none at 6.81 Å", "energy_meV_per_magnetic_atom": -1.1}, {"order": "spins opposed in none of the W–W pairs at 5.73 Å, none at 6.60 Å and half at 6.81 Å", "energy_meV_per_magnetic_atom": -1.1}, {"order": "spins opposed in all of the W–W pairs at 5.73 Å, all at 6.60 Å and half at 6.81 Å", "energy_meV_per_magnetic_atom": -0.8}, {"order": "parallel spins", "energy_meV_per_magnetic_atom": 0}]}, "ground_state": {"method": "r²SCAN+U+rVV10", "program": "dft", "energy_above_hull_meV_per_atom": 42}, "notes_on_the_results": {"notes": ["By their coarse meshes of k-points, the list's energies can be several meV off.", "Spins are parallel out to 5.73 Å, and opposed in all of the W–W pairs at 6.60 Å and in all at 6.81 Å. The spins form (102) layers 1.8 to 2.6 Å apart, two up and two down.", "This is the lowest state found from 14 collinear starts. The list's distances and energies, per W, are from rougher runs with fewer k-points, on the structure relaxed from parallel spins. With the full k-points, and relaxed only where that promised a gain, this state lies 1.4 meV per W below parallel spins. Relaxing this order promised next to no gain, so its structure is the one to which the parallel start relaxed. The list leaves out further states, from −0.7 up.", "The electrons with a U may settle in several states, and this is the lowest that a search found in this cell.", "The gap in r²SCAN+U+rVV10 may be too narrow, but a U on Mo or W can also open a gap in a crystal that is really a metal."]}}